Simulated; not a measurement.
{"formula": "LiAc2BiS5", "space_group": "Cmc2_1", "property": "orbital make-up of the electronic states", "method": {"name": "r²SCAN, with Löwdin's projections of the states", "program": "our DFT code", "known_error": "In our tests on 61 crystals, our DFT code and VASP agreed within 0.05 eV on a centre and 1 point on a share nine times in ten, but another choice of orbitals often changes a share by 10 to 60% of itself, and typically moves a centre by 0.1 eV, or by 0.3 for an early metal's d and 0.7 for a metal's p."}, "notes": ["Our DFT code projects the states on free atoms' orbitals, made orthogonal by Löwdin's method, and our own script averages over energy, so counts and shares are approximate.", "A shell's centre is the mean energy of the middle 80% of its filled states, over all its element's atoms, and its marks are the means around their 10% and 90% points. Its count includes its share of the bonds, so a formally empty shell has one too.", "Energies are from the valence-band top, and states are counted down to −12 eV, or −17 for Bi 6s, Bi 6p, Ac 6d and S 3p. A shell may have gaps between its marks, so its centre is a mean and needn't be a level. Weight in a distant band can pull a mark far out, and the centre too.", "The shares of the highest filled and the lowest empty state are means over any states that are degenerate with them. Those within 0.3 eV can differ, since a flatter band nearby can outweigh that state.", "The rest of the states lies in shells that aren't named, such as most elements' outer s, or in no orbital, as between the atoms. Most metals' empty p shells aren't projected on, so their neighbours' counts and shares take in part of that weight.", "The d shell of Ac is wide enough to take in part of the neighbours' states, so its weight in the filled states can be too high.", "The f shell of Ac is empty in the free atom, so its count is mixed in from other states, and its weight in the filled states depends much on the projection.", "These states are calculated without spin–orbit coupling, which would split Bi 6p.", "The remaining notes are on the crystal's structure and ground state.", "Without spin–orbit coupling, the gap in r²SCAN of a compound of Pb, Bi or Po can be far wider than the real one, as it is in PbTe and Bi₂Te₃.", "With spin–orbit coupling a gap in r²SCAN is usually too narrow, so it needn't be nearer the real one than the gap without."], "structure": {"cell": {"a": 4.176, "b": 17.344, "c": 12.169}, "sites": [["Li", "4a", 0, 0.0141, 0], ["Bi", "4a", 0, 0.3062, 0.4768], ["Ac", "4a", 0, 0.3782, 0.1781], ["Ac", "4a", 0, 0.389, 0.7932], ["S", "4a", 0, 0.0025, 0.1969], ["S", "4a", 0, 0.1348, 0.4796], ["S", "4a", 0, 0.198, 0.1371], ["S", "4a", 0, 0.2115, 0.8191], ["S", "4a", 0, 0.453, 0.4224]], "relaxed_in": "r²SCAN", "starting_structure": "a calculated one from the Alexandria database"}, "values": {"filled_shells": {"Bi 6s": {"electrons_per_atom": 1.9, "centre_eV": -9.72, "lower_mark_eV": -13.0, "upper_mark_eV": -2.1}, "Bi 6p": {"electrons_per_atom": 2.1, "centre_eV": null, "lower_mark_eV": null, "upper_mark_eV": -2.0}, "Ac 6d": {"electrons_per_atom": 1.7, "centre_eV": null, "lower_mark_eV": null, "upper_mark_eV": -1.1}, "Ac 5f": {"electrons_per_atom": 0.5, "centre_eV": -3.05, "lower_mark_eV": -11.3, "upper_mark_eV": -0.7}, "S 3p": {"electrons_per_atom": 4.7, "centre_eV": -1.9, "lower_mark_eV": -3.7, "upper_mark_eV": -0.6}}, "shares_within_0.3_eV_of_the_valence_band_top_percent": {"S 3p": 83, "Bi 6s": 7, "Ac 5f": 3, "Ac 6d": 3, "Bi 6p": 2, "the rest": 2}, "shares_within_0.3_eV_of_the_conduction_band_bottom_percent": {"Bi 6p": 42, "Ac 6d": 23, "S 3p": 18, "Ac 5f": 2, "the rest": 15}, "shares_of_the_highest_filled_state_percent": {"S 3p": 81, "Bi 6s": 8, "Ac 5f": 4, "Bi 6p": 3, "Ac 6d": 1, "the rest": 3}, "shares_of_the_lowest_empty_state_percent": {"Bi 6p": 50, "Ac 6d": 19, "S 3p": 13, "Ac 5f": 1, "the rest": 17}}, "ground_state": {"method": "r²SCAN", "program": "our DFT code", "energy_above_hull_meV_per_atom": 9, "magnetic_order": "none"}, "notes_on_the_results": {"notes": ["Part of Bi 6p lies far down, among the s bands, which pull its lower mark down to −11.4 eV, and can pull its centre too, which comes out at −4.17 eV, so neither is given as a value.", "Part of Ac 6d lies far down, among the s bands, which pull its lower mark down to −12.1 eV, and can pull its centre too, which comes out at −4.03 eV, so neither is given as a value."]}, "run_times": {"this_property": ["Our DFT code, r²SCAN single point with density of states (18 atoms, 108 k-points, 980-point k-mesh for the density of states): 3.1 min on 16 vCPUs (Intel Xeon)."]}}